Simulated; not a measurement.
{"formula": "Eu2TiSbO7", "space_group": "Ima2", "property": "magnetic ground state among collinear orders", "method": {"name": "r²SCAN", "program": "dft", "known_error": "On compounds whose moments are Eu's in our tests, it told rightly whether a magnet has a net moment or is an antiferromagnet in 40 of 65, gave a net moment to 25 of the 51 antiferromagnets, and gave moments to all 6 that have no magnetic order. Its competing phases and elements may have used any of our builds. Put on one zero, their energies agreed within 0.13 meV per atom in nine of ten, but about one magnetic run in fifty ended in another state."}, "notes": ["The moments are spins alone, and a site's is that within a sphere whose radius is about 0.4 of its atom's shortest bond.", "A label such as Eu1 counts that element's sites, in the structure's order.", "The values with spin–orbit coupling rest on a further run, with no atom moved and the spins started along c. All the others leave it out.", "The polarisation is averaged over about 0.1 eV.", "r²SCAN can make the volume of a compound of divalent Eu 5% too small. It also binds trivalent Eu too weakly, by about 0.6 eV for each Eu atom beyond its usual error, in our test against measurement.", "r²SCAN can choose the wrong magnetic order in a metal."], "caution": "Some of these results are doubtful; see the notes after them.", "structure": {"cell": {"a": 7.37, "b": 10.399, "c": 7.38}, "sites": [["Eu", "4a", 0, 0, 0], ["Eu", "4b", 0.25, 0.2496, 0.2515], ["Ti", "4b", 0.25, 0.7448, 0.7341], ["Sb", "4a", 0, 0, 0.5016], ["O", "4b", 0.25, 0.0758, 0.5014], ["O", "4b", 0.25, 0.1252, 0.001], ["O", "4b", 0.25, 0.6816, 0.5045], ["O", "8c", 0.0526, 0.6244, 0.805], ["O", "8c", 0.0534, 0.625, 0.1973]], "relaxed_in": "r²SCAN", "starting_structure": "a guess, made by putting other elements into another crystal's structure, and relaxing or resizing it with learned potentials"}, "values": {"magnetic_order": "ferromagnetic", "kind_of_order_is_decided_in_this_method": true, "net_moment_μB_per_formula_unit": 13.0, "magnetisation_T": 1.07, "site_moments_μB": {"Eu1": 6.28, "Eu2": 6.28, "O2": -0.09}, "spin_polarisation_at_fermi_level_percent": 100, "whole_band_gap_of_the_insulating_spin_eV": 3.4, "with_spin_orbit": {"sizes_of_spin_moments_μB": {"Eu": 6.25}, "net_spin_moment_μB_per_formula_unit": 12.95}, "without_it_on_the_same_k_points": {"sizes_of_spin_moments_μB": {"Eu": 6.28}, "net_spin_moment_μB_per_formula_unit": 13.0}, "list_of_orders": [{"order": "parallel spins", "energy_meV_per_magnetic_atom": 0}, {"order": "spins opposed in 1/4 of the Eu1–Eu2 pairs at 3.68 Å, none of the Eu1–Eu1 pairs at 3.68 Å and half of the Eu2–Eu2 pairs at 3.69 Å", "energy_meV_per_magnetic_atom": 8.4}, {"order": "spins opposed in half of the Eu1–Eu2 pairs at 3.68 Å, all of the Eu1–Eu1 pairs at 3.68 Å and none of the Eu2–Eu2 pairs at 3.69 Å", "energy_meV_per_magnetic_atom": 13.0}, {"order": "spins opposed in all of the Eu1–Eu2 pairs at 3.68 Å, none of the Eu1–Eu1 pairs at 3.68 Å and none of the Eu2–Eu2 pairs at 3.69 Å", "energy_meV_per_magnetic_atom": 13.5}]}, "ground_state": {"method": "r²SCAN", "program": "dft", "energy_above_hull_meV_per_atom": 0}, "notes_on_the_results": {"notes": ["By their coarse meshes of k-points, the list's energies can be several meV off.", "Its Eu has a moment of about 6 μB, which marks it as trivalent, or nearly so. The real trivalent ion has no moment in its ground state, since its orbital moment, which is left out here, cancels its spin. r²SCAN also puts its one empty majority-spin 4f level at or just above the Fermi level, which closes any real gap or makes it far too narrow.", "This is the lowest state found from 14 collinear starts. The list's distances and energies, per Eu, are from rougher runs with fewer k-points, on the structure relaxed from parallel spins. With the full k-points, and relaxed only where that promised a gain, the best other state lies 8.4 meV per Eu higher. The list leaves out further states, from +13.8 up.", "The ground state's Fermi level lies about 0.1 eV above a gap of about 0.3 eV, with 2 electrons between them for every 22 atoms. It is a half-metal, with its gap in the minority spin. r²SCAN puts europium's filled 4f states too high, which often closes a gap, and then makes its magnetic order and spin polarisation unreliable. In that functional the crystal's electrons nearly fill whole bands, so the real one may well be a semiconductor."]}}